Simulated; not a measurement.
{"material": "amorphous SiO₂/largely crystalline HfO₂ with an oxide layer of 75% Ti and 25% In", "family": "dipole layers between amorphous silica and largely crystalline hafnia", "design": {"dopant": "In", "codopant": "Ti", "share": 75}, "added_cations_1e14_per_cm2": {"In": 1.81, "Ti": 5.44}, "method": "Learned potentials made this structure. NEP89 quenched the two films, and PET-MAD relaxed them, and then, with every mass set to 25 u, melted the middle of the stack at 5000 K, held it at 3200 K for 4.5 ps, cooled it to 1400 K in 9 ps and then to 100 K, and relaxed it. r²SCAN at 500 eV (PAW, Γ point, dipole correction) then relaxed it for up to 12 steps, towards 0.12 eV/Å. Atoms tagged 0 stayed where the potentials put them, and those tagged 2 moved as one body. The undoped stacks' and crystalline oxides' values were calculated beforehand in the DFT code, with the same PAW files. A threshold shift is the vacuum step of a blank, which is the same stack with a layer of HfO₂, less this stack's.", "check_against_measurements": "This method missed its check: for six elements, differences between mean shifts were 0.32 V off, where 0.25 was allowed and predicting no change gives 0.44. That supports a large change's direction, and not its size. The other quantities are unchecked. No measured shift was compared for In. Measured with Ti alone, in other stacks: about +0.25 V for 1 nm of its oxide (Maeng et al., Applied Physics Letters 96, 082905, 2010).", "limits": "There is no silicon channel, gate metal or fixed charge, and the layer was put at the interface by hand. The potentials have no explicit long-range electrostatics. PET-MAD's energies favour large dipoles more than r²SCAN's do, so it probably exaggerates differences between layers. The slab's free faces can set its gap. The melt's height is fixed by an assumed volume for each oxide, which the added thickness mostly repeats.", "note": "This is one small glass. Its step scatters from glass to glass by 0.6 to 1.2 V, depending on the layer, so only the mean of many is a prediction. A state's shares are as the DFT code divides it among the atoms, and another division would give other shares.", "zero_of_the_shifts": "The blank only adds HfO₂ to HfO₂, which should shift nothing, yet its vacuum step lies 0.26 ± 0.05 V from that of the stack with no layer, for an unknown cause. So the zero of these shifts is unsure by about that much, and those from the blank were mostly more negative than the measured ones. This layer's mean shift is negative from the blank and positive from the stack with no layer, so the calculation doesn't show which way it moves a threshold.", "threshold_shift_of_all_cells_V": {"mean": -0.133, "standard_error": 0.06, "cells": 127, "mean_from_the_stack_with_no_layer": 0.128}, "r2SCAN": {"vacuum_step_hafnia_less_silica_eV": -1.599, "slab_gap_eV": 3.366, "highest_filled_state_shares": {"O": 0.95, "Si": 0.0, "Hf": 0.04, "Ti": 0.01, "In": 0.0}, "lowest_empty_state_shares": {"O": 0.22, "Si": 0.0, "Hf": 0.01, "Ti": 0.76, "In": 0.0}, "threshold_shift_V": -0.019, "largest_force_left_eV_per_angstrom": 0.091, "dopants": {"In": {"effective_coordination_number": 4.52, "oxygen_bond_angstrom": 2.123, "share_of_its_oxygens_on_Si": 0.5, "share_of_its_oxygens_on_Hf": 0.6}, "Ti": {"effective_coordination_number": 3.79, "oxygen_bond_angstrom": 1.835, "share_of_its_oxygens_on_Si": 0.43, "share_of_its_oxygens_on_Hf": 0.38}}, "Si_O_Si_bridges": 39, "oxygens_on_one_Si": 18, "O_O_bonds": 0}, "structure_from_the_learned_potentials": {"cell_angstrom": [10.5, 10.5, 29.0], "elements": "O O O O O O Si Si O Si Si O Si Si O O O Si O O O O O Si O Si O O O O O O Si O O Si Si Si O Si O O O O Si O O O Si O O Si Si Si O Si O O O Si O Si O O O Si O O O Si O O O Hf O Hf O O Hf O O O O O Hf Hf O O O O O O Hf O Hf O O O O Hf O O O O O O Hf Hf Hf Hf O O Hf O O O Hf Hf O O O Hf O O O Hf Hf Hf O Hf O O O Hf Hf O O Hf O O O O O Hf O O Ti In O Ti O O O O O O Ti O Ti Ti Ti O O O O In O", "tags": "01001011010111000000111110000110010111011001010100001110001000111111111121122112221212221211211211112221111212112222212221212222212112111211211111111111111111111111111", "positions_angstrom": [[6.141, 8.973, 7.32], [8.093, 3.606, 10.766], [9.391, 1.949, 9.08], [10.166, 5.298, 6.274], [1.141, 7.751, 9.804], [6.963, 2.756, 8.432], [8.34, 3.219, 9.219], [3.473, 0.542, 12.782], [1.742, 6.793, 5.502], [4.647, 10.325, 10.306], [8.683, 5.002, 6.88], [8.571, 0.249, 11.172], [4.089, 2.82, 9.93], [2.673, 1.276, 17.337], [5.403, 3.307, 6.475], [3.148, 7.397, 7.679], [1.824, 9.548, 8.003], [3.17, 6.574, 6.274], [3.683, 3.306, 8.452], [4.172, 9.455, 9.069], [6.029, 9.915, 11.028], [4.708, 1.366, 9.851], [9.872, 7.244, 11.514], [2.684, 4.738, 11.308], [6.309, 6.08, 10.789], [0.199, 6.823, 6.024], [8.494, 9.266, 6.596], [4.538, 7.1, 5.546], [6.724, 8.22, 5.025], [3.982, 2.054, 12.812], [2.743, 3.203, 10.767], [7.877, 6.436, 6.659], [0.592, 8.653, 8.59], [1.215, 5.388, 11.183], [10.077, 9.801, 9.073], [9.007, 0.402, 9.586], [0.943, 7.016, 11.226], [5.804, 0.311, 14.556], [7.638, 0.006, 8.834], [8.806, 7.302, 12.705], [4.439, 10.251, 13.836], [3.407, 5.007, 6.526], [8.854, 4.558, 8.454], [1.894, 7.622, 12.359], [5.357, 8.448, 5.963], [0.497, 2.823, 14.4], [4.016, 9.436, 6.305], [3.329, 4.755, 12.818], [8.147, 7.855, 5.814], [7.968, 3.675, 6.195], [6.979, 1.038, 6.487], [7.304, 10.127, 7.308], [1.802, 10.2, 14.716], [5.131, 5.383, 9.959], [7.763, 8.476, 12.35], [4.506, 4.257, 7.441], [0.11, 7.644, 7.426], [5.345, 5.358, 8.355], [8.224, 1.871, 15.493], [3.329, 9.028, 7.754], [9.567, 7.525, 5.046], [6.842, 2.643, 6.823], [2.594, 0.547, 15.873], [0.136, 2.393, 16.782], [3.459, 10.266, 11.39], [7.343, 9.985, 11.977], [3.619, 5.76, 10.392], [4.862, 5.515, 18.167], [5.28, 3.813, 10.484], [1.914, 6.5, 16.539], [1.95, 0.413, 13.307], [0.208, 10.302, 15.068], [10.298, 3.562, 23.973], [4.831, 1.07, 19.743], [0.305, 7.703, 19.751], [10.297, 10.253, 22.448], [5.047, 9.134, 22.161], [3.366, 2.39, 20.032], [4.868, 6.862, 19.703], [5.046, 6.412, 21.962], [5.048, 3.883, 22.152], [6.795, 3.563, 23.971], [8.684, 6.034, 18.584], [8.547, 9.138, 22.155], [3.584, 3.912, 18.67], [6.797, 5.001, 22.442], [10.299, 6.369, 23.913], [10.295, 1.119, 23.925], [7.658, 0.998, 18.052], [1.546, 9.133, 22.156], [6.724, 0.281, 20.326], [2.935, 7.607, 19.829], [1.546, 7.66, 23.545], [1.557, 0.896, 18.473], [1.499, 5.994, 19.807], [8.548, 3.888, 22.159], [8.13, 5.84, 12.833], [2.176, 9.085, 17.7], [9.984, 4.837, 15.898], [8.681, 7.409, 20.025], [5.054, 1.162, 21.964], [8.547, 6.415, 21.959], [3.294, 8.809, 23.975], [6.88, 4.745, 20.388], [3.323, 10.266, 20.35], [0.54, 7.354, 16.638], [5.246, 5.912, 16.051], [1.547, 2.414, 23.55], [8.297, 5.357, 16.73], [5.046, 7.662, 23.548], [5.344, 2.672, 18.405], [4.951, 6.892, 14.389], [10.299, 4.999, 22.442], [3.297, 6.366, 23.917], [1.551, 6.41, 21.959], [10.295, 8.81, 23.972], [3.297, 10.247, 22.447], [3.833, 9.118, 16.686], [6.796, 6.369, 23.916], [6.797, 8.811, 23.974], [8.548, 1.167, 21.964], [1.088, 2.033, 20.047], [1.549, 3.88, 22.155], [6.693, 4.385, 15.997], [3.298, 3.56, 23.972], [3.298, 4.999, 22.442], [8.546, 7.665, 23.544], [5.048, 2.415, 23.546], [3.299, 1.118, 23.916], [8.573, 4.127, 19.711], [1.543, 1.16, 21.967], [5.094, 8.419, 18.122], [6.716, 7.526, 20.04], [6.797, 10.253, 22.449], [6.758, 2.463, 16.822], [10.482, 10.447, 20.316], [8.749, 9.117, 16.341], [8.547, 2.415, 23.55], [2.716, 2.872, 17.075], [9.535, 2.292, 19.812], [6.801, 1.12, 23.924], [4.056, 0.519, 17.829], [1.469, 3.827, 19.379], [1.669, 9.264, 19.559], [10.15, 5.219, 20.424], [1.975, 5.539, 17.838], [9.934, 1.616, 15.376], [3.065, 6.774, 13.729], [3.442, 7.095, 16.494], [0.947, 3.839, 15.794], [8.138, 3.645, 17.834], [7.009, 6.914, 16.51], [4.225, 4.282, 15.344], [1.866, 5.568, 15.196], [5.576, 1.848, 15.106], [3.427, 5.209, 20.307], [8.45, 0.523, 19.596], [6.162, 3.973, 13.117], [10.11, 8.502, 15.552], [7.125, 4.755, 11.813], [4.606, 3.478, 13.811], [9.55, 7.6, 14.112], [8.501, 9.192, 19.048], [2.359, 8.719, 14.929], [5.829, 9.844, 15.888], [7.045, 8.874, 17.447], [6.974, 0.207, 13.408]]}, "structure_after_r2SCAN": {"cell_angstrom": [10.5, 10.5, 29.0], "elements": "O O O O O O Si Si O Si Si O Si Si O O O Si O O O O O Si O Si O O O O O O Si O O Si Si Si O Si O O O O Si O O O Si O O Si Si Si O Si O O O Si O Si O O O Si O O O Si O O O Hf O Hf O O Hf O O O O O Hf Hf O O O O O O Hf O Hf O O O O Hf O O O O O O Hf Hf Hf Hf O O Hf O O O Hf Hf O O O Hf O O O Hf Hf Hf O Hf O O O Hf Hf O O Hf O O O O O Hf O O Ti In O Ti O O O O O O Ti O Ti Ti Ti O O O O In O", "tags": "01001011010111000000111110000110010111011001010100001110001000111111111121122112221212221211211211112221111212112222212221212222212112111211211111111111111111111111111", "positions_angstrom": [[6.141, 8.973, 7.32], [8.078, 3.608, 10.773], [9.391, 1.949, 9.08], [10.166, 5.298, 6.274], [1.145, 7.771, 9.814], [6.963, 2.756, 8.432], [8.337, 3.22, 9.225], [3.415, 0.585, 12.818], [1.742, 6.793, 5.502], [4.587, 10.329, 10.334], [8.683, 5.002, 6.88], [8.518, 0.26, 11.181], [4.047, 2.842, 9.946], [2.498, 1.37, 17.43], [5.403, 3.307, 6.475], [3.148, 7.397, 7.679], [1.824, 9.548, 8.003], [3.17, 6.574, 6.274], [3.683, 3.306, 8.452], [4.172, 9.455, 9.069], [5.974, 9.921, 11.047], [4.626, 1.372, 9.89], [9.873, 7.346, 11.554], [2.673, 4.799, 11.331], [6.348, 6.061, 10.774], [0.199, 6.823, 6.024], [8.494, 9.266, 6.596], [4.538, 7.1, 5.546], [6.724, 8.22, 5.025], [3.956, 2.09, 12.811], [2.709, 3.269, 10.773], [7.877, 6.436, 6.659], [0.592, 8.653, 8.59], [1.207, 5.46, 11.214], [10.077, 9.801, 9.073], [9.0, 0.4, 9.596], [0.936, 7.085, 11.256], [5.718, 0.369, 14.603], [7.638, 0.006, 8.834], [8.793, 7.367, 12.734], [4.345, 10.303, 13.907], [3.407, 5.007, 6.526], [8.854, 4.558, 8.454], [1.892, 7.694, 12.385], [5.357, 8.448, 5.963], [0.238, 2.96, 14.432], [4.016, 9.436, 6.305], [3.275, 4.802, 12.857], [8.147, 7.855, 5.814], [7.968, 3.675, 6.195], [6.979, 1.038, 6.487], [7.304, 10.127, 7.308], [1.679, 10.308, 14.763], [5.142, 5.382, 9.965], [7.718, 8.516, 12.392], [4.506, 4.257, 7.441], [0.11, 7.644, 7.426], [5.345, 5.358, 8.355], [8.064, 1.96, 15.599], [3.329, 9.028, 7.754], [9.567, 7.525, 5.046], [6.842, 2.643, 6.823], [2.427, 0.652, 15.956], [0.02, 2.43, 16.806], [3.409, 10.275, 11.438], [7.28, 10.015, 12.003], [3.643, 5.791, 10.422], [4.684, 5.587, 18.27], [5.256, 3.815, 10.487], [1.785, 6.567, 16.648], [1.888, 0.517, 13.357], [0.075, 10.407, 15.076], [10.107, 3.638, 24.104], [4.643, 1.144, 19.858], [0.12, 7.764, 19.855], [10.106, 10.328, 22.579], [4.856, 9.21, 22.292], [3.183, 2.464, 20.158], [4.684, 6.941, 19.802], [4.855, 6.488, 22.092], [4.856, 3.959, 22.282], [6.604, 3.639, 24.102], [8.486, 6.102, 18.737], [8.356, 9.214, 22.286], [3.416, 3.988, 18.798], [6.606, 5.077, 22.572], [10.108, 6.444, 24.044], [10.104, 1.195, 24.056], [7.496, 1.054, 18.15], [1.355, 9.209, 22.287], [6.54, 0.366, 20.443], [2.753, 7.691, 19.955], [1.355, 7.736, 23.676], [1.382, 0.997, 18.569], [1.309, 6.058, 19.932], [8.357, 3.964, 22.29], [8.152, 5.886, 12.842], [2.037, 9.171, 17.814], [9.837, 4.935, 16.062], [8.485, 7.492, 20.16], [4.864, 1.238, 22.095], [8.356, 6.491, 22.09], [3.103, 8.884, 24.106], [6.693, 4.793, 20.518], [3.124, 10.352, 20.472], [0.42, 7.434, 16.713], [5.091, 5.974, 16.146], [1.356, 2.49, 23.681], [8.128, 5.428, 16.882], [4.855, 7.738, 23.679], [5.18, 2.734, 18.532], [4.825, 6.955, 14.488], [10.108, 5.075, 22.573], [3.106, 6.442, 24.048], [1.36, 6.486, 22.09], [10.104, 8.886, 24.103], [3.106, 10.323, 22.578], [3.676, 9.212, 16.782], [6.605, 6.445, 24.047], [6.606, 8.887, 24.105], [8.357, 1.243, 22.095], [0.925, 2.106, 20.164], [1.358, 3.956, 22.286], [6.552, 4.446, 16.12], [3.107, 3.636, 24.103], [3.107, 5.074, 22.573], [8.355, 7.741, 23.674], [4.857, 2.491, 23.677], [3.108, 1.194, 24.047], [8.389, 4.193, 19.846], [1.352, 1.236, 22.098], [4.939, 8.504, 18.219], [6.521, 7.596, 20.186], [6.606, 10.329, 22.58], [6.595, 2.534, 16.925], [10.308, 10.514, 20.44], [8.646, 9.154, 16.419], [8.356, 2.49, 23.681], [2.57, 2.968, 17.183], [9.357, 2.354, 19.935], [6.61, 1.196, 24.055], [3.878, 0.611, 17.927], [1.28, 3.9, 19.487], [1.49, 9.324, 19.668], [9.968, 5.28, 20.557], [1.833, 5.644, 17.972], [9.766, 1.694, 15.402], [2.942, 6.791, 13.821], [3.298, 7.184, 16.583], [0.766, 3.917, 15.847], [7.97, 3.703, 17.965], [6.847, 6.979, 16.629], [4.136, 4.328, 15.372], [1.748, 5.612, 15.315], [5.483, 1.914, 15.133], [3.248, 5.288, 20.43], [8.27, 0.596, 19.707], [6.116, 4.054, 13.149], [10.026, 8.59, 15.614], [7.143, 4.778, 11.845], [4.564, 3.521, 13.849], [9.514, 7.687, 14.152], [8.316, 9.258, 19.16], [2.204, 8.821, 15.009], [5.721, 9.942, 15.966], [6.908, 8.958, 17.515], [6.884, 0.246, 13.436]]}, "run_times": ["melt and quench of 2 cells with the learned potential PET-MAD, 64 runs (167 atoms): 2,274 to 6,223 s each on 4 vCPUs (AMD EPYC, Intel Xeon).", "r²SCAN relaxation, 128 runs (167 atoms): 106 to 886 s each on 16 vCPUs (AMD EPYC, Intel Xeon).", "HSE06 single point, 4 runs (167 atoms): 436 to 831 s each on 16 vCPUs (AMD EPYC, Intel Xeon)."]}